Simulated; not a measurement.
{"formula": "Ru2TaAl", "space_group": "P4/mmm", "property": "relaxed structure and formation energy", "method": {"name": "r²SCAN", "program": "dft", "known_error": "On alloys and other crystals with few anions or none in our tests, it missed measured formation enthalpies by 0.05 eV per atom and volumes by 1.5% on average. Its competing phases and elements may have used any of our builds. Put on one zero, their energies agreed within 0.13 meV per atom in nine of ten, but about one magnetic run in fifty ended in another state."}, "notes": ["A learned potential took the relaxation's first steps, and DFT finished it. No distortion of lower symmetry was looked for, except any that an order of spins or orbitals brings, so the crystal may be unstable against one.", "The values with spin–orbit coupling rest on a further run, with no atom moved. All the others leave it out.", "The hull is built from a list of measured and predicted phases of these elements, in the same method. Most of those were relaxed by a learned potential and then loosely by DFT, which in a few left the potential's cell as it was.", "In our tests the cohesive energies of 22 transition metals missed by 0.4 eV per atom on average, and a compound carries its elements' errors in proportion.", "The states at the Fermi level are averaged over about 0.1 eV.", "The formation energy is relative to hcp Ru, bcc Ta and fcc Al."], "structure": {"cell": {"a": 4.31, "c": 3.123}, "sites": [["Ru", "2e", 0, 0.5, 0.5], ["Ta", "1a", 0, 0, 0], ["Al", "1c", 0.5, 0.5, 0]], "relaxed_in": "r²SCAN", "before_relaxation": {"source": "a calculated one from the Open Quantum Materials Database", "space_group": "P4/mmm", "cell": {"a": 4.337, "c": 3.148}, "sites": [["Ru", "2e", 0, 0.5, 0.5], ["Ta", "1a", 0, 0, 0], ["Al", "1c", 0.5, 0.5, 0]]}}, "values": {"formation_energy_eV_per_atom": -0.756, "energy_above_hull_meV_per_atom": 77, "cohesive_energy_eV_per_atom": 6.79, "band_gap_eV": 0.0, "states_at_fermi_level_per_eV_per_atom": 0.09, "unenhanced_sommerfeld_coefficient_mJ_per_K2_per_mol_of_atoms": 0.2, "density_g_per_cm3": 11.74, "volume_Å3_per_atom": 14.51, "magnetic_order": "none", "formation_energy_with_spin_orbit_eV_per_atom": -0.76, "band_gap_with_spin_orbit_eV": 0.0, "states_at_fermi_level_with_spin_orbit_per_eV_per_atom": 0.09, "dimensions_of_bonding": 3, "is_polar": false, "nearest_neighbours_Å": {"Ru–Al": 2.66, "Ru–Ta": 2.66}, "neighbours": {"Ru": "4 Ta at 2.66 Å, 4 Al at 2.66 Å and 6 Ru (4 at 3.05 and 2 at 3.12 Å)", "Ta": "8 Ru at 2.66 Å, 4 Al at 3.05 Å and 2 Ta at 3.12 Å", "Al": "8 Ru at 2.66 Å, 4 Ta at 3.05 Å and 2 Al at 3.12 Å"}, "lowest_mixture_of_other_formulas": [{"formula": "TaRu6Al5", "space_group": "Cmmm", "share_of_atoms": 0.6, "formation_energy_eV_per_atom": -0.76, "structure_is_from": "Alexandria"}, {"formula": "TaRu", "space_group": "P2/m", "share_of_atoms": 0.4, "formation_energy_eV_per_atom": -0.429, "structure_is_from": "our own calculations"}], "energy_above_that_mixture_meV_per_atom": -128}, "notes_on_the_results": {"notes": ["The crystal lies 77 meV per atom above another structure of this formula, one from the Materials Project in space group Fm-3m. That structure has a formation energy of −0.833 eV per atom and 14.5 Å³ per atom, and is listed with 4 atoms in its primitive cell. On its own mesh of k-points, that structure's gap is zero in r²SCAN.", "No lower state came from starting with parallel spins.", "Its electrons could fill whole bands, but these overlap the next by at least 1.36 eV."]}, "run_times": {"relaxation_and_ground_state": ["The learned potential PET-MAD, first guess at the structure, which DFT may not use (4 atoms): 8 s on 4 vCPUs (AMD EPYC).", "r²SCAN single point, 4 runs (4 atoms): from 7 s (144 k-points, spin-polarised) to 9 s (512 k-points, spin-polarised, light settings) on 4 vCPUs (Intel Xeon), summing to 30 s.", "r²SCAN relaxation (4 atoms, 648 k-points, 5 steps): 8 s on 4 vCPUs (Intel Xeon).", "r²SCAN relaxation (4 atoms, 3,630 k-points, 5 steps): 12 s on 16 vCPUs (Intel Xeon).", "r²SCAN single point with band energies (4 atoms, 784 k-points, bands at 333 k-points): 12 s on 4 vCPUs (Intel Xeon).", "r²SCAN single point with density of states (4 atoms, 2,662 k-points): 18 s on 4 vCPUs (Intel Xeon).", "r²SCAN+SOC single point with density of states (4 atoms, 2,662 k-points): 17 s on 16 vCPUs (Intel Xeon).", "Together these used 13 vCPU-minutes."]}}